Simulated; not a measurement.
{"formula": "MgV6O5F19", "space_group": "P1", "property": "magnetic ground state among collinear orders", "method": {"name": "r²SCAN+U+rVV10 (U = 1 eV on V)", "program": "dft", "known_error": "On oxides and halides with a U in our tests, it told rightly whether a magnet has a net moment or is an antiferromagnet in 158 of 184, missed measured ordered moments by 0.3 μB on average, and gave an order to 10 of 11 that really have none. Its competing phases and elements may have used any of our builds. Put on one zero, their energies agreed within 0.13 meV per atom in nine of ten, but about one magnetic run in fifty ended in another state."}, "notes": ["The moments are spins alone, and a site's is that within a sphere whose radius is about 0.4 of its atom's shortest bond.", "A label such as V1 counts that element's sites, in the structure's order.", "In our tests on five chlorides and bromides, the gap in r²SCAN with a U was up to 1.5 eV too narrow. We have tested no fluoride, whose gap may be several eV too narrow.", "A U can give moments to a compound with one d electron that really has none, as it does the metal SrVO₃, and VO₂, whose ions really pair."], "caution": "Some of these results are doubtful; see the notes after them.", "values": {"magnetic_order": "antiferromagnetic", "kind_of_order_is_decided_in_this_method": true, "net_moment_μB_per_formula_unit": 0.0, "site_moments_μB": {"V1": [0.69, -0.69], "V2": [0.82, -0.82], "V5": [0.68, -0.68], "O1": [0.11, -0.11], "F8": [0.04, -0.04], "F17": [0.05, -0.05]}, "list_of_orders": [{"order": "spins opposed in none of the V2–V5 pairs at 3.49 Å, half at 3.88 Å, all at 4.07 Å and none of the V1–V2 pairs at 8.08 Å", "energy_meV_per_magnetic_atom": -2.1}, {"order": "spins opposed in none of the V2–V5 pairs at 3.49 Å, half at 3.88 Å, all at 4.07 Å and all of the V1–V2 pairs at 8.08 Å", "energy_meV_per_magnetic_atom": -2.1}, {"order": "spins opposed in none of the V2–V5 pairs at 3.49 Å, all at 3.88 Å and none at 4.07 Å", "energy_meV_per_magnetic_atom": -1.8}, {"order": "the ground state's order (spins opposed in none of the V2–V5 pairs at 3.49 Å, all at 3.88 Å and none at 4.07 Å)", "energy_meV_per_magnetic_atom": -1.8}, {"order": "parallel spins", "energy_meV_per_magnetic_atom": 0}, {"order": "spins opposed in all of the V2–V5 pairs at 3.49 Å, all at 3.88 Å and all at 4.07 Å", "energy_meV_per_magnetic_atom": 14.0}]}, "structure": {"cell": {"a": 5.431, "b": 5.384, "c": 13.021, "alpha": 102.1, "beta": 89.82, "gamma": 91.32}, "sites": [["Mg", "1a", -0.0051, 0.002, -0.0199], ["V", "1a", 0.237, 0.6289, 0.8013], ["V", "1a", 0.2697, 0.3654, 0.1684], ["V", "1a", 0.2681, 0.9266, 0.4856], ["V", "1a", 0.6652, 0.1532, 0.8023], ["V", "1a", 0.7311, 0.8266, 0.1673], ["V", "1a", 0.7747, 0.4336, 0.4835], ["O", "1a", 0.4961, 0.5846, 0.1652], ["O", "1a", 0.4639, 0.9232, 0.8068], ["O", "1a", 0.4974, 0.4112, 0.8023], ["O", "1a", 0.4481, 0.7066, 0.4918], ["O", "1a", 1.0024, 0.2572, 0.479], ["F", "1a", 0.0085, 0.373, 0.8099], ["F", "1a", -0.0096, 0.0808, 0.1405], ["F", "1a", -0.0334, 0.756, 0.491], ["F", "1a", 0.2476, 0.0868, 0.6162], ["F", "1a", 0.2063, 0.369, 0.3007], ["F", "1a", 0.2356, 0.7286, 0.9468], ["F", "1a", 0.2427, 0.2627, 0.0188], ["F", "1a", 0.2068, 0.6085, 0.6691], ["F", "1a", 0.2441, 0.9063, 0.3507], ["F", "1a", 0.5215, 0.1917, 0.4769], ["F", "1a", 0.4892, 0.0772, 0.1631], ["F", "1a", 0.7243, 0.4537, 0.3532], ["F", "1a", 0.7603, 0.0687, 0.673], ["F", "1a", 0.7448, 0.77, 0.0227], ["F", "1a", 0.7451, 0.2232, 0.9443], ["F", "1a", 0.7265, 0.5433, 0.6173], ["F", "1a", 0.7734, 0.9387, 0.2988], ["F", "1a", 0.9905, 0.5905, 0.1628], ["F", "1a", 0.9634, 0.8777, 0.8255]], "relaxed_in": "r²SCAN+U+rVV10 (U = 1 eV on V)", "starting_structure": "a calculated one from the Materials Project"}, "ground_state": {"method": "r²SCAN+U+rVV10", "program": "dft", "energy_above_hull_meV_per_atom": 48}, "notes_on_the_results": {"notes": ["By their coarse meshes of k-points, the list's energies can be several meV off.", "The crystal's relaxation moved far from the starting structure.", "Another structure of this formula, one from the Materials Project in space group P1 too but with its atoms arranged differently, lies 9 meV per atom below the crystal.", "Spins are parallel out to 3.49 Å, and opposed in all of the V2–V5 pairs at 3.88 Å and in none at 4.07 Å. The spins form (1 −1 1) layers 1.3 to 2.5 Å apart, two up and two down. The pairs that O or F bridges at over 140° are V–O–V at 3.49 Å (177°), all parallel; V–F–V at 3.88 Å (173 to 175°), all opposed; and V–F–V at 4.07 Å (160°), all parallel.", "This is the lowest state found from 40 collinear starts. The list's distances and energies, per magnetic atom, are from rougher runs with fewer k-points, on the structure relaxed from parallel spins. With the two compared states relaxed and with the full k-points, this state lies 2.3 meV per magnetic atom below parallel spins. The order that is lowest in the list has no final run to set against this one, so the pattern of the opposed spins is in doubt. The list leaves out further states, from 0.0 up. The atoms that count as magnetic here are half of the V.", "The electrons with a U may settle in several states, and this is the lowest that a search found in this cell."]}}